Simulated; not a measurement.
{"formula": "BiNiTeO6", "space_group": "P-31c", "property": "magnetic ground state among collinear orders", "method": {"name": "r²SCAN+U (U = 2.4 eV on Ni)", "program": "dft", "known_error": "On oxides and halides with a U in our tests, it told rightly whether a magnet has a net moment or is an antiferromagnet in 158 of 184, missed measured ordered moments by 0.3 μB on average, and gave an order to 10 of 11 that really have none. Its competing phases and elements may have used any of our builds. Put on one zero, their energies agreed within 0.13 meV per atom in nine of ten, but about one magnetic run in fifty ended in another state."}, "notes": ["The moments are spins alone, and a site's is that within a sphere whose radius is about 0.4 of its atom's shortest bond.", "The values with spin–orbit coupling rest on a further run, with no atom moved and the spins started along c. All the others leave it out.", "The polarisation is averaged over about 0.1 eV."], "caution": "Some of these results are doubtful; see the notes after them.", "values": {"magnetic_order": "ferromagnetic", "kind_of_order_is_decided_in_this_method": true, "net_moment_μB_per_formula_unit": 1.0, "magnetisation_T": 0.1, "site_moments_μB": {"Bi": -0.04, "Ni": 1.37, "O": -0.06}, "spin_polarisation_at_fermi_level_percent": 100, "whole_band_gap_of_the_insulating_spin_eV": 2.8, "with_spin_orbit": {"sizes_of_spin_moments_μB": {"Ni": 1.37}, "net_spin_moment_μB_per_formula_unit": 1.0}, "without_it_on_the_same_k_points": {"sizes_of_spin_moments_μB": {"Ni": 1.37}, "net_spin_moment_μB_per_formula_unit": 1.0}, "list_of_orders": [{"order": "parallel spins", "energy_meV_per_magnetic_atom": 0}, {"order": "spins opposed in none of the Ni–Ni pairs at 5.15 Å and half at 5.74 Å", "energy_meV_per_magnetic_atom": 21}, {"order": "spins opposed in 2/3 of the Ni–Ni pairs at 5.15 Å and 2/3 at 5.74 Å", "energy_meV_per_magnetic_atom": 28}, {"order": "spins opposed in 2/3 of the Ni–Ni pairs at 5.15 Å and half at 5.74 Å", "energy_meV_per_magnetic_atom": 39}]}, "structure": {"cell": {"a": 5.146, "c": 9.828}, "sites": [["Bi", "2b", 0, 0, 0], ["Ni", "2c", "1/3", "2/3", 0.25], ["Te", "2d", "2/3", "1/3", 0.25], ["O", "12i", 0.0077, 0.3698, 0.6408]], "relaxed_in": "r²SCAN+U (U = 2.4 eV on Ni)", "starting_structure": "a calculated one from the Alexandria database"}, "ground_state": {"method": "r²SCAN+U", "program": "dft", "energy_above_hull_meV_per_atom": 8}, "notes_on_the_results": {"notes": ["By their coarse meshes of k-points, the list's energies can be several meV off.", "In r²SCAN the crystal comes out antiferromagnetic instead.", "This is the lowest state found from seven collinear starts. The list's distances and energies, per Ni, are from rougher runs with fewer k-points, on the structure relaxed from parallel spins. With the full k-points, and relaxed only where that promised a gain, the best other state lies 20 meV per Ni higher. The list leaves out further states, from +40 up.", "The electrons with a U may settle in several states, and this is the lowest that a search found in this cell.", "It is a half-metal, with its gap in the minority spin.", "The crystal comes out as a metal with its U, which suits insulators: a U favours moments, and an order of charges or orbitals that would open a gap can be missed."]}}